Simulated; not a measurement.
{"formula": "CoNi2Ir", "space_group": "Cm", "property": "magnetic ground state among collinear orders", "method": {"name": "r²SCAN", "program": "dft", "known_error": "On metals of V to Ni other than oxides and halides in our tests, it told rightly whether a magnet has a net moment or is an antiferromagnet in 82 of 96, made strong magnets' net moments 14% too large on average, and gave moments to 13 of 22 that have no magnetic order. Its competing phases and elements may have used any of our builds. Put on one zero, their energies agreed within 0.13 meV per atom in nine of ten, but about one magnetic run in fifty ended in another state."}, "notes": ["The moments are spins alone, and a site's is that within a sphere whose radius is about 0.4 of its atom's shortest bond.", "A label such as Ni1 counts that element's sites, in the structure's order.", "The values with spin–orbit coupling rest on a further run, with no atom moved and the spins started along c. All the others leave it out.", "Moments that are too large can reverse the polarisation's sign, as they do in iron.", "r²SCAN puts the magnetic metals Cr, Fe and Co too low in energy beside many of their compounds, so one that has been made can seem unstable, most of all where that element is among its competing phases.", "In our tests r²SCAN made most magnetic metals' net moments too large, a few by over half. A weak moment can be several times too large, and even a large one may not be real."], "caution": "Some of these results are doubtful; see the notes after them.", "structure": {"cell": {"a": 8.398, "b": 2.576, "c": 4.405, "beta": 100.02}, "sites": [["Co", "2a", 0, 0, 0], ["Ni", "2a", 0.2524, 0, 0.7568], ["Ni", "2a", 0.5013, 0, 0.517], ["Ir", "2a", 0.7507, 0, 0.2577]], "relaxed_in": "r²SCAN", "starting_structure": "a calculated one from the Alexandria database"}, "values": {"magnetic_order": "ferromagnetic", "kind_of_order_is_decided_in_this_method": true, "net_moment_μB_per_formula_unit": 3.96, "magnetisation_T": 0.98, "site_moments_μB": {"Co": 2.07, "Ni1": 0.69, "Ni2": 0.84, "Ir": 0.6}, "spin_polarisation_at_fermi_level_percent": -55, "with_spin_orbit": {"sizes_of_spin_moments_μB": {"Co": 2.06, "Ni": {"from": 0.67, "to": 0.82}, "Ir": 0.54}, "net_spin_moment_μB_per_formula_unit": 3.84}, "without_it_on_the_same_k_points": {"sizes_of_spin_moments_μB": {"Co": 2.08, "Ni": {"from": 0.69, "to": 0.84}, "Ir": 0.61}, "net_spin_moment_μB_per_formula_unit": 3.96}, "list_of_orders": [{"order": "parallel spins", "energy_meV_per_magnetic_atom": 0}, {"order": "spins opposed in none of the Co–Ni2 pairs at 2.49 Å, all at 2.61 Å and none at 4.36 Å", "energy_meV_per_magnetic_atom": 45}, {"order": "spins opposed in none of the Co–Ni2 pairs at 2.49 Å, none at 2.61 Å and all at 4.36 Å", "energy_meV_per_magnetic_atom": 51}, {"order": "spins opposed in none of the Co–Ni2 pairs at 2.49 Å, all at 2.61 Å and all at 4.36 Å (0.5 μB on Ni)", "energy_meV_per_magnetic_atom": 69}]}, "ground_state": {"method": "r²SCAN", "program": "dft", "energy_above_hull_meV_per_atom": 48}, "notes_on_the_results": {"notes": ["By their coarse meshes of k-points, the list's energies can be several meV off.", "The polarisation is averaged over about 0.1 eV, and is negative since it favours the minority spin.", "This is the lowest state found from 13 collinear starts. The list's distances and energies, per Co or Ni atom, are from rougher runs with fewer k-points, on the structure relaxed from parallel spins. With the two compared states relaxed and with the full k-points, the best other state lies 42 meV per Co or Ni atom higher. The list leaves out further states, from +89 up."]}}